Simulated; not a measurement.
{"material": "amorphous La₅₄Hf₂₄Al₂₂ oxynitride with 48% N", "nominal_atomic_percent": {"Al": 9.54, "Hf": 10.41, "La": 23.41, "N": 27.19, "O": 29.45}, "how_its_cells_were_made": "The learned potential PET-MAD-S 1.6 cooled 6 melts of about 99 atoms (starting temperature 4300 to 4500 K) at 95 to 99 K/ps, with its pressure corrected to DFT's, to 45% of their starting temperature, and then to 300 K in a few ps. VASP, in r²SCAN+rVV10 without spin, then relaxed each glass's atoms and volume at 0 K. Springs kept the hot anions from pairing. So fast a quench leaves more disorder than a real glass has, and the composition may really crystallise or unmix.", "cell": "Number 2 of 6. One cell's values scatter about the glass's.", "atoms_in_the_cell": {"Al": 9, "Hf": 10, "La": 23, "N": 26, "O": 29}, "structure": {"method": "A learned potential's quench, last relaxed in r²SCAN+rVV10 by our DFT code.", "cubic_cell_side_angstrom": 11.429, "positions_angstrom": {"Al": [[2.3, 9.36, 9.59], [10.72, 9.65, 9.04], [3.5, 8.99, 5.1], [8.09, 7.85, 9.13], [5.19, 9.06, 10.58], [4.1, 6.43, 10.78], [1.61, 1.0, 9.46], [8.56, 9.49, 3.45], [7.69, 6.0, 6.89]], "Hf": [[10.9, 1.72, 11.18], [5.09, 2.3, 10.53], [7.9, 6.65, 3.87], [6.5, 5.39, 9.58], [9.91, 7.73, 6.39], [10.66, 4.66, 5.7], [5.27, 8.21, 2.1], [1.06, 10.43, 6.58], [7.46, 2.5, 7.47], [8.08, 2.61, 11.21]], "La": [[5.0, 7.99, 7.89], [2.33, 4.15, 9.05], [5.0, 4.29, 6.3], [1.57, 7.07, 7.43], [1.8, 2.55, 5.63], [2.72, 5.89, 4.21], [4.87, 1.66, 4.0], [8.39, 1.99, 4.38], [10.71, 9.99, 0.41], [2.21, 3.13, 1.78], [5.72, 4.4, 1.85], [10.54, 1.5, 7.7], [4.18, 0.35, 7.79], [0.56, 0.05, 3.33], [7.8, 11.25, 9.5], [10.37, 4.86, 2.2], [1.2, 6.99, 0.1], [7.22, 10.2, 6.05], [10.13, 4.6, 9.26], [8.11, 7.27, 0.47], [2.92, 10.91, 1.01], [7.06, 11.39, 1.59], [0.2, 8.07, 3.34]], "N": [[3.47, 8.18, 10.33], [9.15, 9.15, 9.94], [6.39, 7.75, 9.95], [1.76, 9.68, 4.88], [1.29, 9.39, 1.57], [5.17, 6.6, 0.92], [5.19, 9.82, 0.86], [3.98, 4.01, 3.64], [9.9, 3.48, 0.41], [6.51, 1.07, 11.07], [4.49, 5.72, 9.03], [6.54, 2.49, 5.54], [7.81, 7.86, 7.28], [11.08, 11.43, 9.64], [11.0, 9.2, 7.27], [0.16, 6.61, 5.62], [6.94, 4.6, 7.75], [8.18, 0.47, 7.24], [6.36, 3.86, 10.98], [8.49, 6.12, 9.87], [9.22, 8.18, 4.58], [8.74, 2.42, 9.34], [7.25, 8.35, 2.68], [7.75, 11.06, 3.98], [0.62, 2.6, 9.76], [0.81, 1.13, 1.16]], "O": [[9.06, 0.65, 0.34], [2.5, 9.46, 7.83], [0.66, 8.78, 9.89], [0.07, 0.55, 5.57], [0.26, 3.69, 7.16], [4.75, 10.01, 5.91], [2.68, 4.75, 6.46], [2.79, 5.24, 11.28], [7.85, 5.57, 2.15], [5.43, 10.15, 9.1], [3.91, 8.18, 3.56], [6.71, 6.07, 5.33], [0.72, 5.88, 9.35], [4.13, 2.31, 0.96], [10.41, 7.2, 1.26], [9.27, 5.17, 4.25], [2.51, 11.01, 10.15], [0.24, 3.72, 4.13], [2.51, 1.34, 3.47], [3.27, 1.94, 9.52], [10.03, 9.98, 2.63], [9.25, 3.09, 6.33], [6.89, 2.21, 2.5], [1.74, 0.74, 7.63], [1.2, 5.94, 2.39], [3.92, 1.99, 6.11], [5.76, 1.97, 8.51], [9.46, 5.78, 7.01], [3.49, 7.45, 6.06]]}}, "density": {"method": "The volume that VASP's r²SCAN+rVV10 gave after the learned potential's quench.", "known_error": "It was 4% from the measured density (root mean square) in 45 oxide glasses and dense films.", "g_per_cm3": 6.73}, "thermal_conductivity": {"method": "Calculated by the harmonic theory of Allen and Feldman, in r²SCAN+rVV10 without spin, by our plane-wave PAW DFT code. That relaxed the cell's atoms again at its volume, to 0.003 eV/Å, and found its force constants by perturbation theory, at 500 eV and Γ. They were interpolated to 4×4×4 wavevectors, with the long-ranged forces of the Born charges. A mode's diffusivity sums its couplings to the others by the heat flux, and we gave that sum's delta function a Gaussian's standard deviation of 0.97 meV, which is four spacings of the lower half of the modes. The modes have Bose–Einstein statistics, and the structure is frozen at every temperature. Anharmonicity, the long free paths of sound waves, any electrons' heat and a film's interfaces are left out.", "known_error": "It usually reads low, and it failed its check on films. For about 55 bulk oxide glasses at room temperature, it gave a median 0.8 of the measured value, and 0.65 to 1.1 for eight in ten. About a quarter of those were measured as diffusivities, which we multiplied by our own heat capacities. For 19 oxide and nitride films the median was 0.8 too, but that range was 0.5 to 1.6, and it predicted the changes between one laboratory's films no better than assuming none. In–Zn and In–Ga–Zn oxides read 0.45 to 0.75, and no oxide of Hf or Zr could be checked. Other temperatures are nearly unchecked, and the cold values can be much lower still, as Si₃N₄'s was at 100 K.", "at_300_k_w_per_m_k": 0.758, "along_x_y_and_z_at_300_k_w_per_m_k": [0.801, 0.717, 0.756], "by_temperature_w_per_m_k": {"100 K": 0.411, "150 K": 0.549, "200 K": 0.645, "250 K": 0.712, "300 K": 0.758, "400 K": 0.814, "500 K": 0.844, "600 K": 0.862}}, "dielectric_response": {"method": "Perturbation theory in r²SCAN+rVV10 by our DFT code, on a shifted 2×2×2 mesh, with the ions' part from the harmonic modes at Γ. One soft mode can dominate that part in a cell.", "known_error": "These weren't themselves checked against measurements. In 356 oxide cells both constants were a median 2% above those of a method in VASP, whose static constant erred by about 25% against measured oxides. That one was 1.6 to 1.8 times too high for five of nine films with much La or Zr, and only 0.4 to 0.6 of the four highest measured constants, those of Nb₂O₅, SrTa₂O₆, LaLuO₃ and a bismuth borate.", "electronic_dielectric_constant": 5.47, "static_dielectric_constant": 28.7, "mean_born_charges_e": {"Al": 2.69, "Hf": 4.22, "La": 4.1, "N": -3.21, "O": -2.66}}, "run_times": ["r²SCAN+rVV10 relaxation, perturbation theory with a field and Allen–Feldman sums in our DFT code (97 atoms): 664 s on 16 vCPUs (AMD EPYC)."]}